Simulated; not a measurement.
{"formula": "GaSb", "space_group": "F-43m", "property": "the elastic constants, and the bulk, shear and Young's moduli, in a hybrid", "method": {"name": "small strains in a hybrid, starting from the crystal as relaxed in PBE0", "program": "dft", "run_in": "PBE0", "as_run": ["The DFT code strained the relaxed crystal in PBE0. Its stresses are corrected for a coarse k-mesh by runs of r²SCAN."], "in_general": "The crystal is strained slightly along each independent direction, in the hybrid that relaxed it and its own magnetic order. Each cell's atoms are relaxed on a coarse k-mesh, and r²SCAN's change of stress on a fine one corrects for that, except in a magnetic or correlated insulator, or where a strain nearly closes r²SCAN's gap. The moduli are Hill's means at 0 K. The DFT code relaxes the crystal and each strained cell's atoms, and gives the stresses. Our own scripts combine them and fit the constants."}, "notes": ["The DFT code strained the relaxed crystal in PBE0. Its stresses are corrected for a coarse k-mesh by runs of r²SCAN."], "values": {"bulk_modulus_in_GPa": 55, "shear_modulus_in_GPa": 37, "Young's_modulus_in_GPa": 90}, "structure": {"cell": {"a": 6.131}, "sites": [["Ga", "4a", 0, 0, 0], ["Sb", "4c", 0.25, 0.25, 0.25]], "relaxed_in": "PBE0", "starting_structure": "a calculated one from the Materials Project"}, "notes_on_the_results": {"notes": ["Elastic constants in GPa (atoms relaxed under strains of about 1%): C₁₁ = 88.8, C₁₂ = 37.9, C₄₄ = 46.5.", "A polycrystal, by Hill's mean: bulk modulus 54.9 GPa, shear modulus 36.5 GPa, Young's modulus 89.7 GPa, Poisson's ratio 0.23.", "Held at the hybrid's lattice and not its own, and with its atoms relaxed, r²SCAN gives a bulk modulus of 53.4 GPa and a shear modulus of 34.8 GPa."]}, "run_times": {"this_calculation": ["r²SCAN relaxation in a fixed cell for the elastic constants (2 atoms, 19×19×19 k-mesh, 1 step): 13 s on 4 vCPUs (AMD EPYC).", "r²SCAN relaxation in a fixed cell for the elastic constants, 2 runs (2 atoms, 19×19×19 k-mesh, 3 steps): 26 to 29 s each on 16 vCPUs (Intel Xeon).", "PBE0 relaxation in a fixed cell for the elastic constants, 2 runs (2 atoms, 5×5×5 k-mesh, 3 steps): 37 to 49 s each on 16 vCPUs.", "r²SCAN single point for the elastic constants, 4 runs (2 atoms): from 1 s (5×5×5 k-mesh) to 19 s (19×19×19 k-mesh) on 4 vCPUs (AMD EPYC), summing to 39 s.", "Together these used 41 vCPU-minutes."]}}